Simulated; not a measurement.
{"formula": "Ba4SrIn2", "space_group": "R-3m", "property": "a calculation that gave no result", "of": {"calculation": "magnetocrystalline anisotropy", "settings": {"functional": "r2SCAN", "self-consistent": false}}, "method": {"name": "magnetocrystalline anisotropy, for the crystal as relaxed in r²SCAN", "program": "dft"}, "caution": "The crystal's structure or ground state is in some doubt; see the notes after the results.", "structure": {"cell": {"a": 6.079, "c": 29.639}, "sites": [["Ba", "6c", 0, 0, 0.1351], ["Ba", "6c", 0, 0, 0.3937], ["Sr", "3a", 0, 0, 0], ["In", "6c", 0, 0, 0.2627]], "relaxed_in": "r²SCAN", "starting_structure": "a calculated one from the Alexandria database"}, "ground_state": {"method": "r²SCAN", "program": "dft", "energy_above_hull_meV_per_atom": 44, "magnetic_order": "ferromagnetic", "kind_of_order_is_decided_in_this_method": false}, "notes_on_the_results": {"notes": ["The anisotropy is not settled, since the spins' response to spin–orbit coupling could not be solved.", "The remaining notes are on the crystal's structure and ground state.", "The magnetic order is undecided, since a rougher run with opposed spins, which are slight within the atomic spheres, ended near or below parallel spins and wasn't followed up. DFT often gives a metal weak moments that the real one lacks, so this one's may not be real."]}, "run_times": {"this_calculation": ["r²SCAN single point with force-theorem magnetic anisotropy, stopped by an error (7 atoms, 108 k-points, spin-polarised): 46 s on 16 vCPUs (Intel Xeon)."]}}